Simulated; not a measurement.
{"formula": "Np2I8Br", "space_group": "P1", "property": "magnetic ground state among collinear orders", "method": {"name": "r²SCAN+rVV10", "program": "dft", "known_error": "On compounds of Ce, Yb and the actinides in our tests, it told rightly whether a magnet has a net moment or is an antiferromagnet in 29 of 41, and gave moments to 30 of 43 that have no magnetic order."}, "notes": ["The moments are spins alone, and a site's is that within a sphere whose radius is about 0.4 of its atom's shortest bond.", "A label such as Np1 counts that element's sites, in the structure's order.", "The values with spin–orbit coupling rest on a further run, with no atom moved and the spins started along c. All the others leave it out. A small change in an actinide's spin doesn't show that the coupling matters little.", "A partly filled 5f shell has several states in r²SCAN, and a calculation can end in one that is up to 0.1 eV per atom above the lowest, with another gap and another ranking of the magnetic orders. An order of the 5f electrons can distort a crystal far more here than it really does: in our tests it strained a cubic one by 3.5%.", "The moments on neptunium are the spins alone, without the orbital moment, which opposes the spin and is usually as large or larger. The real moments on neptunium, and their order, may be quite different, or they may vanish.", "r²SCAN puts the filled 5f levels of neptunium too high and the empty ones too low, so the real gap may be much wider than r²SCAN's, as it was by 1.5 to 2 eV in our tests of three dioxides."], "caution": "Some of these results are doubtful; see the notes after them.", "values": {"magnetic_order": "ferrimagnetic", "kind_of_order_is_decided_in_this_method": true, "net_moment_μB_per_formula_unit": 1.0, "magnetisation_T": 0.026, "site_moments_μB": {"Np1": -3.15, "Np2": 3.18, "I5": 0.35, "I4": 0.25, "I3": 0.08, "I6": -0.06, "I1": 0.05, "I8": 0.05, "I7": 0.03}, "with_spin_orbit": {"sizes_of_spin_moments_μB": {"Np": 2.99, "I": {"from": 0.01, "to": 0.32}}, "net_spin_moment_μB_per_formula_unit": 0.92}, "without_it_on_the_same_k_points": {"sizes_of_spin_moments_μB": {"Np": 3.17, "I": {"from": 0.01, "to": 0.35}}, "net_spin_moment_μB_per_formula_unit": 1.0}}, "structure": {"cell": {"a": 7.099, "b": 8.026, "c": 8.626, "alpha": 69.47, "beta": 78.36, "gamma": 81.31}, "sites": [["Np", "1a", 0, 0, 0], ["Np", "1a", 0.0056, 0.4146, 0.4301], ["I", "1a", 0.1489, 0.3685, 0.7601], ["I", "1a", 0.1947, 0.7602, 0.3241], ["I", "1a", 0.343, 0.8314, 0.8488], ["I", "1a", 0.4268, 0.2475, 0.391], ["I", "1a", 0.5833, 0.1758, 0.0377], ["I", "1a", 0.6596, 0.5808, 0.5814], ["I", "1a", 0.8017, 0.6642, 0.1058], ["I", "1a", 0.8574, 0.0478, 0.6682], ["Br", "1a", 0.0065, 0.214, 0.2115]], "relaxed_in": "r²SCAN+rVV10", "starting_structure": "a calculated one from the Alexandria database"}, "ground_state": {"method": "r²SCAN+rVV10", "program": "dft", "energy_above_hull_meV_per_atom": 111}, "notes_on_the_results": {"notes": ["By their coarse meshes of k-points, the list's energies can be several meV off.", "The runs in the list of orders had another structure, spin state or filling of the orbitals than the ground state, so their energies don't measure the coupling of its spins.", "The crystal's relaxation began in space group C2/m with 11 atoms in the primitive cell, and didn't keep that symmetry.", "Spins are opposed in all of the Np1–Np2 pairs at 4.87 Å and in all at 5.80 Å. The pairs that Br bridges at over 140° are Np–Br–Np at 5.80 Å (178°), all opposed.", "This is the lowest state found from 24 collinear starts. The list's distances and energies, per Np, are from rougher runs with fewer k-points, on one structure from earlier in the search, far from the final one. With the two compared states relaxed and with the full k-points, this state lies 4.7 meV per Np below parallel spins. The order that is lowest in the list ends 6.3 meV per Np above this one. The list leaves out further states, from +21 up.", "Parallel spins gain 76 meV per Np by a distortion that changes the crystal's symmetry, to which an opposed start led. Much of that gain may come from another filling of the f orbitals, and not from the atoms' moves. No other order was obtained there."]}}